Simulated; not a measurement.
{"formula": "TlSrAcBr6", "space_group": "P-31c", "property": "electric field gradients and quadrupole couplings", "method": {"name": "r²SCAN+rVV10", "program": "dft", "known_error": "In our tests on 74 crystals, 83 quadrupole couplings of various elements lay typically 10% from the measured ones, and within 25% four times in five, though small ones can be far off."}, "notes": ["The gradients are for atoms at rest. Vzz is the tensor's principal value of largest size. A coupling is the size of eQVzz/h, for the isotope's tabulated quadrupole moment Q (Stone, IAEA, INDC(NDS)-0833, 2021).", "Spin–orbit coupling is left out, which can move the gradients at and beside Tl. In our tests it moved some heavy elements' by next to nothing, and Bi's in Bi₂Se₃ by over half.", "We haven't compared a gradient at Tl and Ac with measurement, so the known error doesn't cover it.", "The remaining notes are on the crystal's structure and ground state.", "Without spin–orbit coupling, the gap in r²SCAN+rVV10 of a halide of Tl or Pb is typically about 10% too narrow.", "With spin–orbit coupling a gap in r²SCAN+rVV10 is usually too narrow, so it needn't be nearer the real one than the gap without."], "structure": {"cell": {"a": 7.916, "c": 13.282}, "sites": [["Tl", "2b", 0, 0, 0], ["Sr", "2c", "1/3", "2/3", 0.25], ["Ac", "2d", "2/3", "1/3", 0.25], ["Br", "12i", -0.0001, 0.3602, 0.6244]], "relaxed_in": "r²SCAN+rVV10", "starting_structure": "a calculated one from the Alexandria database"}, "values": {"sites": {"Tl": {"Vzz_1e21_V_per_m2": 3.37, "asymmetry": 0.0}, "Sr": {"Vzz_1e21_V_per_m2": 1.14, "asymmetry": 0.0, "isotope": "87Sr", "quadrupole_coupling_size_MHz": 8.41, "highest_NQR_line_MHz": 1.4}, "Ac": {"Vzz_1e21_V_per_m2": 7.05, "asymmetry": 0.0}, "Br": {"Vzz_1e21_V_per_m2": -7.03, "asymmetry": 0.46, "Vzz_axis": "at 78° to its shortest bond (to Sr)", "isotope": "79Br", "quadrupole_coupling_size_MHz": 52.5, "highest_NQR_line_MHz": 27.1}}}, "ground_state": {"method": "r²SCAN+rVV10", "program": "dft", "energy_above_hull_meV_per_atom": 107, "magnetic_order": "none"}, "notes_on_the_results": {"notes": ["By Löwdin's projections, Br's p orbital along the axis of Vzz holds 1.85 electrons, and the two across it 1.77 each on average. These counts move charge from anions to cations, so they compare only between sites with like neighbours, and to about 0.03 electron. In our tests an imbalance of under 0.2 electron followed the gradient poorly."]}, "run_times": {"this_property": ["r²SCAN+rVV10 single point with electric field gradients (18 atoms, 75 k-points): 22 s on 16 vCPUs (Intel Xeon).", "r²SCAN+rVV10 single point (18 atoms, 75 k-points): 27 s on 16 vCPUs (Intel Xeon).", "Together these used 13 vCPU-minutes."]}}